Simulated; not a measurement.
{"formula": "Na3Cd2FeO6", "space_group": "C2/m", "property": "magnetic ordering temperature, exchange couplings and magnons", "method": {"name": "r²SCAN+U (U = 2.5 eV on Fe) fit to collinear orders' energies, with a classical Monte Carlo", "program": "The DFT code and UppASD 6.0.2", "known_error": "On oxides and fluorides with a U it was mostly too low, and came within a quarter of the measured ordering temperature for 7 of 9 in our first test but only 1 of 11 in a second, where it gave 0.1 to 2 times the measured one, and it was far too high for a ferromagnetic iodide."}, "notes": ["These values belong to the calculated collinear order, which may well not be the real one, and another order would have others.", "The couplings are from the energies of collinear orders, with the relaxed crystal held. 10 runs were made, in cells of up to 24 atoms. The k-meshes have 64 to 90 points.", "They are fitted to E = −Σ J e·e over pairs of unit vectors, so a positive J favours parallel spins. There are 5 couplings, out to 7.2 Å, which take in those of longer bonds. They have as many terms as there are energies, so nothing tests the fit.", "The model leaves out anisotropy, which can hold a collinear order against a small gain.", "The Curie–Weiss temperature is much rougher than an ordering temperature, and can have the wrong sign where couplings compete.", "A coupling's neighbours are the number of such pairs that an atom of its first site has, on average.", "With the same couplings, quantum spins S would have mean-field and Curie–Weiss temperatures (S + 1)/S times as large as these classical ones.", "With a U the couplings and magnons may still be too strong. Classical spins order too low, which can hide that in the temperature.", "The remaining notes are on the crystal's structure and ground state.", "In our tests on oxides, the gap in r²SCAN with a U missed measured ones by 0.5 eV on average, and was about as often too wide as too narrow.", "r²SCAN+U can choose the wrong magnetic order, or give one to a crystal that really has none."], "caution": "Some of these results are doubtful; see the notes after them.", "structure": {"cell": {"a": 5.59, "b": 9.649, "c": 5.654, "beta": 109.89}, "sites": [["Na", "2a", 0, 0, 0], ["Na", "4g", 0, 0.3372, 0], ["Cd", "4h", 0, 0.1673, 0.5], ["Fe", "2d", 0, 0.5, 0.5], ["O", "4i", 0.288, 0, 0.7001], ["O", "8j", 0.2107, 0.3588, 0.7116]], "relaxed_in": "r²SCAN+U (U = 2.5 eV on Fe)", "starting_structure": "a calculated one from the Alexandria database"}, "values": {"neel_temperature_K": null, "mean_field_temperature_K": null, "curie_weiss_temperature_K": -3.1, "model_keeps_the_order": false, "magnon_bandwidth_meV": null, "mean_spins_with_what_they_induce_μB": {"Fe": 3.0}, "chief_couplings": [{"pair": "Fe–Fe", "distance_Å": 5.58, "neighbours": 2, "spins": "opposed", "J_meV": -0.66}, {"pair": "Fe–Fe", "distance_Å": 5.58, "neighbours": 4, "spins": "half opposed", "J_meV": -0.12}, {"pair": "Fe–Fe", "distance_Å": 5.65, "neighbours": 2, "spins": "parallel", "J_meV": 0.09}, {"pair": "Fe–Fe", "distance_Å": 6.46, "neighbours": 2, "spins": "opposed", "J_meV": 0.08}, {"pair": "Fe–Fe", "distance_Å": 7.23, "neighbours": 4, "spins": "half opposed", "J_meV": 0.17}]}, "ground_state": {"method": "r²SCAN+U", "program": "dft", "energy_above_hull_meV_per_atom": 24, "magnetic_order": "antiferromagnetic"}, "notes_on_the_results": {"notes": ["All of one atom's couplings add up to: Fe +1.34 meV. In such a sum each counts as positive where it favours this order. In the model, parallel spins lie 1.1 meV per spin above this order, with the structure held.", "Cooled in UppASD, the model ends in a spiral or canted state, 0.32 meV per spin below this order. That gain is 32.5% of the cooled state's energy. In that state the Fe–Fe pairs at 5.58 Å that are opposed in this order have a mean cosine of −0.50, and the Fe–Fe pairs at 7.23 Å that are opposed in this order have a mean cosine of +1.00.", "In a classical Monte Carlo (UppASD) the cooled state orders at 4.8 K, against 7.7 K in mean field. Since that state isn't the collinear order that was calculated, neither of its temperatures is given as a value."]}, "run_times": {"this_property": ["r²SCAN+U single point, 10 runs (24 atoms, spin-polarised): from 7 s (75 k-points) to 34 s (72 k-points) on 16 vCPUs (Intel Xeon), summing to 2.7 min.", "UppASD, classical Heisenberg Monte Carlo temperature scan with the model's ground state (2 spins and 14 couplings per cell, supercells of some thousands of spins): 27 s on 16 vCPUs (AMD EPYC).", "Together these used 50 vCPU-minutes."]}}